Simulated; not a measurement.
{"formula": "Ca2CeHfN4", "space_group": "P2/m", "property": "effective masses", "method": {"name": "r²SCAN without spin–orbit coupling or phonons, as the bare bands' conductivity masses, averaged over each edge's carriers at 300 K", "program": "The DFT code and BoltzTraP2 26.3.1", "known_error": "We have no test on f bands, whose masses depend strongly on the functional."}, "notes": ["A carrier's mass is the harmonic mean over directions.", "The distance to the next band is the least at one k-point, among the states within 0.1 eV of the edge.", "Coordinates of k are in the reciprocal axes of the conventional cell.", "The remaining notes are on the crystal's structure and ground state.", "The gap in r²SCAN is typically 20 to 30% too narrow, by our tests."], "caution": "Some of these results are doubtful; see the notes after them.", "values": {"electron_mass_mₑ": 0.59, "electron_masses_by_direction_mₑ": {"along b": 0.4, "at 2° from [101]": 0.42, "at 2° from [10−1]": 3.5}, "electron_density_of_states_mass_mₑ": 0.9, "effective_density_of_conduction_states_at_300_K_per_cm3": 2.1e+19, "conduction_bottom_at": "Γ", "distance_to_the_next_conduction_band_eV": 0.04, "hole_mass_mₑ": 0.68, "hole_masses_by_direction_mₑ": {"at 2° from a": 0.41, "along b": 0.75, "at 2° from the normal to the ab plane": 1.6}, "hole_density_of_states_mass_mₑ": 0.74, "effective_density_of_valence_states_at_300_K_per_cm3": 1.6e+19, "valence_top_at": "zone-boundary point k = (0.5, 0.5, −0.5)", "distance_to_the_next_valence_band_eV": 0.26}, "structure": {"cell": {"a": 5.942, "b": 3.415, "c": 5.965, "beta": 109.24}, "sites": [["Ca", "1a", 0, 0, 0], ["Ca", "1e", 0.5, 0.5, 0], ["Ce", "1f", 0, 0.5, 0.5], ["Hf", "1g", 0.5, 0, 0.5], ["N", "2m", 0.2568, 0, 0.7171], ["N", "2n", 0.2724, 0.5, 0.2834]], "relaxed_in": "r²SCAN", "starting_structure": "a calculated one from the Alexandria database"}, "ground_state": {"method": "r²SCAN", "program": "dft", "energy_above_hull_meV_per_atom": 33, "magnetic_order": "none"}, "notes_on_the_results": {"notes": ["The conduction band may be cerium's 4f, which r²SCAN misplaces."]}, "run_times": {"this_property": ["r²SCAN single point with band energies (8 atoms, 80 k-points, bands at 126 k-points): 14 s on 4 vCPUs (Intel Xeon).", "r²SCAN single point with band energies, 4 runs (8 atoms, 80 k-points): from 7 s (bands at 277 k-points) to 12 s (bands at 263 k-points) on 16 vCPUs, summing to 36 s.", "BoltzTraP2, band interpolation and Boltzmann transport (8 atoms, 5 bands, 630 irreducible k-points): 8 s on 4 vCPUs (Intel Xeon).", "Together these used 11 vCPU-minutes."]}}